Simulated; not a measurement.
{"formula": "SrAu2GeSe4", "space_group": "I222", "property": "large polarons", "method": {"name": "r²SCAN+rVV10, by Fröhlich's model and Feynman's solution of it, from the band masses, the Born charges and the vibrations at Γ, with the response to a field in r²SCAN", "program": "dft", "known_error": "In our tests on six simple semiconductors and halides, the electrons' coupling lay within 20% of the value that follows from measurements in five (listed by Devreese, arXiv:cond-mat/0004497) and was half of it in CuCl (whose measured phonon we took from memory), and holes, edges of d or f bands and compounds of Pb, Bi or Po weren't tested."}, "notes": ["Spin–orbit coupling is left out. Where an edge is made of the levels of Au or Se, other than s levels, it can change that carrier's mass severalfold, and the other values change with the mass.", "Masses are in electron masses, at the polar phonons' energy from each band edge, and α is the Fröhlich coupling. The model leaves out short-range forces, which can trap a carrier whatever its α.", "Here k is in the reciprocal vectors of the cell that is given."], "caution": "Some of these results are doubtful; see the notes after them.", "structure": {"cell": {"a": 6.666, "b": 7.751, "c": 8.175}, "sites": [["Sr", "2a", 0, 0, 0], ["Au", "4h", 0.5, 0.3103, 0], ["Ge", "2d", 0, 0.5, 0], ["Se", "8k", 0.2009, 0.3219, 0.1726]], "relaxed_in": "r²SCAN+rVV10", "starting_structure": "a calculated one, made by putting other elements into a structure from the Materials Project or the Crystallography Open Database and relaxing it with the learned potential PET-OMat"}, "values": {"electron_frohlich_coupling": null, "electron_polaron_binding_meV": null, "electron_polaron_mass_m_e": null, "hole_frohlich_coupling": null, "hole_polaron_binding_meV": null, "hole_polaron_mass_m_e": null, "mean_longitudinal_polar_phonon_meV": null}, "ground_state": {"method": "r²SCAN+rVV10", "program": "dft", "energy_above_hull_meV_per_atom": 33, "magnetic_order": "none"}, "notes_on_the_results": {"notes": ["A polar vibration is so soft that the coupling depends on small errors in the forces. The lowest polar one lies at 23 cm⁻¹, and its kinetic energy is 57% Sr, 25% Se and 18% Au. Adding (2.5 meV)² to the square of each vibration's energy changes the coupling by more than our limit of 8%.", "ε∞ is 7.50 and ε₀ is 16.8, and 1/ε∞ − 1/ε₀, as a mean over directions, is 0.0709. The longitudinal polar modes that screen most lie between 4 and 34 meV. One mean stands for them only roughly. Of all this, only ε∞ counts as a value.", "Electrons, at the zone-boundary point k = (0, 0, 1): the conductivity mass is 0.45, and α uses ⟨√m⟩² = 0.45. Summed over the polar modes, α is 2.01, and with a mean phonon of 9 meV the length √(ħ/2mω) is 30.2 Å. The polaron is bound by 19.0 meV, and its mass is 0.66. Another valley at Γ, 0.07 eV further from the gap, is left out. None of these numbers for the electrons counts as a value, since they rest on that soft vibration.", "Holes, at the zone-boundary point k = (0, 0, 1): the conductivity mass is 0.49, and α uses ⟨√m⟩² = 0.59. Summed over the polar modes, α is 2.19, and with a mean phonon of 9 meV the length √(ħ/2mω) is 26.2 Å. The polaron is bound by 21.1 meV, and its mass is 0.88. With the band's anisotropy, the coupling is taken to add to the polaron's mass as α = 2.87 would in a round band. By direction and band, the masses run from about 0.28 to 2.9 or more, so one mass stands for them only roughly. None of these numbers for the holes counts as a value, since they rest on that soft vibration.", "With so narrow a calculated gap, ε∞ and a light band's mass can be far off, and the polarons' values with them.", "The remaining notes are on the crystal's structure and ground state.", "At its size, the gap in r²SCAN+rVV10 is typically 20 to 40% too narrow, by our tests, and can be under half the real one."]}, "run_times": {"this_property": ["r²SCAN+rVV10 finite-difference Γ-point phonons with their ground state, 2 runs (8 atoms): 1.7 min (192 k-points) and 5.5 min (9×9×9 k-mesh) on 16 vCPUs (AMD EPYC).", "r²SCAN DFPT permittivity and Born charges with their ground state (8 atoms, 192 k-points, further k-points of its own for the field's response): 1.8 min on 4 vCPUs (Intel Xeon 6975P-C).", "r²SCAN+rVV10 single point with band energies, 4 runs (8 atoms, 108 k-points): from 9 s (bands at 4 k-points) to 77 s (bands at 56 k-points) on 4 vCPUs, summing to 1.8 min.", "Together these used 2.1 vCPU-hours."]}}